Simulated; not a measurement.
{"formula": "Ag7PbP3S12", "space_group": "P2_1/c", "property": "relaxed structure and ground state", "method": {"name": "revPBE+D3", "program": "dft", "in_general": "The crystal is relaxed with density functional theory in a plane-wave PAW code, using revPBE+D3, with spin. That is revPBE, a GGA functional, with the D3(BJ) correction for dispersion forces. DFT starts from a learned potential's guess (PET-MAD or PET-OMat) where that lies near the starting structure, and from the starting structure too where the guess goes far. A few collinear magnetic orders are tried wherever a moment survives, and the relaxation keeps the starting symmetry unless such an order lowers it. All this is at 0 K, for perfectly ordered crystals, without zero-point energy, spin–orbit coupling or a Hubbard U.", "caveats": ["Spin–orbit coupling, which is left out, may narrow this gap. In our tests on 186 insulators with lead, pooled over methods from PBE and r²SCAN to hybrids and G₀W₀, it took 0.3 eV off the gap in the median, and up to 1.4."]}, "values": {"volume_Å3_per_atom": 20.31, "density_g_per_cm3": 5.12, "formation_energy_eV_per_atom": -0.227, "band_gap_eV": 1.66, "least_direct_gap_eV": 1.68, "magnetic_order": "none"}, "structure": {"cell": {"a": 10.653, "b": 9.583, "c": 20.864, "beta": 118.68}, "sites": [["Ag", "4e", 0.0127, 0.1066, 0.4302], ["Ag", "4e", 0.0382, 0.6059, 0.5609], ["Ag", "4e", 0.3298, 0.1151, 0.2454], ["Ag", "4e", 0.3338, 0.7082, 0.0812], ["Ag", "4e", 0.3546, 0.656, 0.9168], ["Ag", "4e", 0.3754, 0.5121, 0.5305], ["Ag", "4e", 0.3965, 0.0953, 0.7623], ["Pb", "4e", 0.0549, 0.5205, 0.2768], ["P", "4e", 0.0213, 0.7472, 0.4132], ["P", "4e", 0.3112, 0.7449, 0.7298], ["P", "4e", 0.3311, 0.2457, 0.4068], ["S", "4e", 0.092, 0.2431, 0.6987], ["S", "4e", 0.1244, 0.2515, 0.0497], ["S", "4e", 0.1133, 0.2323, 0.3514], ["S", "4e", 0.1356, 0.5604, 0.4313], ["S", "4e", 0.1743, 0.5989, 0.9582], ["S", "4e", 0.1911, 0.71, 0.7812], ["S", "4e", 0.2443, 0.5769, 0.1655], ["S", "4e", 0.2856, 0.5822, 0.6575], ["S", "4e", 0.3774, 0.0604, 0.8754], ["S", "4e", 0.3975, 0.2561, 0.0166], ["S", "4e", 0.4284, 0.0871, 0.3798], ["S", "4e", 0.48, 0.2459, 0.1919]], "relaxed_in": "revPBE+D3", "starting_structure": "a measured one from the Crystallography Open Database", "before_relaxation": {"space_group": "P2_1/c", "cell": {"a": 10.74, "b": 9.899, "c": 21.078, "beta": 118.68}, "sites": [["Ag", "4e", 0.0198, 0.1054, 0.4298], ["Ag", "4e", 0.0321, 0.6089, 0.5712], ["Ag", "4e", 0.3215, 0.1099, 0.2414], ["Ag", "4e", 0.3365, 0.6953, 0.0858], ["Ag", "4e", 0.3581, 0.6426, 0.9187], ["Ag", "4e", 0.3824, 0.5097, 0.5307], ["Ag", "4e", 0.3886, 0.1053, 0.7566], ["Pb", "4e", 0.0662, 0.5434, 0.2809], ["P", "4e", 0.0272, 0.7434, 0.417], ["P", "4e", 0.3133, 0.7493, 0.732], ["P", "4e", 0.3305, 0.2486, 0.4052], ["S", "4e", 0.0863, 0.2434, 0.6935], ["S", "4e", 0.1126, 0.2418, 0.0444], ["S", "4e", 0.115, 0.2376, 0.3516], ["S", "4e", 0.1424, 0.567, 0.4332], ["S", "4e", 0.173, 0.6031, 0.9599], ["S", "4e", 0.1973, 0.7095, 0.7837], ["S", "4e", 0.2389, 0.5788, 0.1696], ["S", "4e", 0.286, 0.5947, 0.66], ["S", "4e", 0.3788, 0.0693, 0.8726], ["S", "4e", 0.4021, 0.2494, 0.0137], ["S", "4e", 0.4211, 0.092, 0.3771], ["S", "4e", 0.4795, 0.2376, 0.1927]]}}, "measured": ["The calculation began from the structure of COD 4344998 (Fan et al., Inorganic Chemistry, 2017, doi:10.1021/acs.inorgchem.6b02667)."], "notes_on_the_results": {"notes": ["Relaxed Ag₇PbP₃S₁₂: space group P2_1/c, 92 atoms in the primitive cell, 20.31 Å³ per atom, 5.12 g/cm³", "Neighbours: Ag1 and Ag3 have 4 S at 2.49 to 2.66 Å and 1 Ag at 2.83 to 2.84 Å [AgS₄, with angles of 89 to 131°]. Ag2 has 5 S (3 at 2.44 to 2.54 and 2 at 3.34 to 3.36 Å) and 2 Ag at 2.83 and 3.04 Å [1 more S at 3.58 Å]. Ag4 has 4 S at 2.53 to 2.76 Å and 1 Ag at 2.99 Å [AgS₄, with angles of 75 to 132°]. Ag5 has 4 S at 2.47 to 2.69 Å [AgS₄, with angles of 90 to 132°]. Ag6 has 5 S (3 at 2.44 to 2.61 and 2 at 3.29 to 3.32 Å) and 1 Ag at 2.99 Å [3 more S at 3.82 to 3.89 Å]. Ag7 has 5 S (3 at 2.49 to 2.55 and 2 at 2.97 to 3.19 Å) and 1 Ag at 2.84 Å [1 more S at 3.48 Å]. Pb has 8 S at 2.93 to 3.19 Å [1 more S at 3.77 Å]. P1, P2 and P3 have 4 S at 2.03 to 2.11 Å. S1 and S3 have 1 P at 2.04 to 2.05 Å, 2 Ag (1 at 2.62 to 2.64 and 1 at 3.19 to 3.34 Å) and 2 Pb at 2.93 to 3.14 Å. S2, S10 and S12 have 1 P at 2.03 to 2.05 Å and 2 Ag at 2.47 to 2.66 Å. S4 has 1 P at 2.09 Å, 2 Ag at 2.44 and 2.51 Å and 1 Pb at 2.94 Å. S5, S7 and S11 have 1 P at 2.06 to 2.08 Å and 3 Ag at 2.49 to 2.69 Å. S6 has 1 P at 2.05 Å, 1 Ag at 2.56 Å (P–S–Ag 110°) and 2 Pb at 2.94 and 3.19 Å. S8 has 1 P at 2.09 Å and 5 Ag at 2.44 to 3.29 Å. S9 has 1 P at 2.11 Å, 3 Ag (1 at 2.46, 1 at 2.49 and 1 at 3.32 Å) and 1 Pb at 3.14 Å. The shortest Ag–P distance is 3.25 Å and Ag–Pb 3.95 Å.", "DFT ends in this structure both from the starting structure and from a learned potential's guess.", "Formation energy: −0.227 eV per atom, from fcc Ag (space group Fm-3m), fcc Pb (space group Fm-3m), black P (space group Cmce; measured enthalpies usually start from red P or else from white P, which lies higher) and orthorhombic S₈ (space group Fddd).", "Magnetism: no moments survive from a start with parallel spins.", "Band gap (revPBE+D3): 1.66 eV, indirect, from Γ to the zone-boundary point k = (0.5, 0, 0). The least direct gap is 1.68 eV, at the zone-boundary point k = (0.5, 0, 0). Spin–orbit coupling, which is left out, may narrow this gap. In our tests on 186 insulators with lead, pooled over methods from PBE and r²SCAN to hybrids and G₀W₀, it took 0.3 eV off the gap in the median, and up to 1.4. Here k is in the reciprocal axes of the conventional cell."]}, "run_times": {"this_calculation": ["The learned potential PET-MAD, first guess at the structure, which DFT may not use (92 atoms): 18 s on 4 vCPUs (Intel Xeon).", "revPBE+D3 single point, 3 runs (92 atoms): from 55 s (24 k-points) to 3.8 min (8 k-points, spin-polarised) on 16 vCPUs, summing to 5.9 min.", "revPBE+D3 relaxation, 2 runs (92 atoms): 53 s (4 k-points, 7 steps) and 1.7 min (8 k-points, 9 steps) on 16 vCPUs (AMD EPYC).", "revPBE+D3 single point with band energies, 2 runs (92 atoms, 8 k-points): 75 s (bands at 39 k-points) and 85 s (bands at 21 k-points) on 16 vCPUs.", "s-dftd3, D3 dispersion energies at several volumes (92 atoms): 1 s on 4 vCPUs (AMD EPYC).", "Together these used 3.0 vCPU-hours."]}}